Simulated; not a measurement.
{"material": "AlN with B on 8.33% of the cation sites, with the dopants in quasi-random arrangement 3, stress-free", "wanted": "its permittivity, stiffness and piezoelectric constants", "series": ["AlN with 4 B on cation sites, in a cell of 48 formula units, stress-free: the dopants' arrangement changes", "AlN with 4 X on cation sites, in a cell of 48 formula units, with the dopants in quasi-random arrangement 3, stress-free: the element X changes", "AlN with n B on cation sites, in a cell of 48 formula units, with the dopants in quasi-random arrangement 3, stress-free: the number n changes"], "method": "Plane-wave PAW DFT in our DFT code, at 0 K, in a neutral periodic cell of 48 formula units, Al44B4N48, with a smooth cutoff centred at 570 eV (510 in HSE06). Structures were searched with the learned potential PET-MAD, and relaxed on the forces of r²SCAN+rVV10. The cations are in one fixed quasi-random arrangement. The cell's a and c are relaxed, and it keeps its hexagonal shape. Values in r²SCAN, PBEsol, LDA and HSE06 are each relaxed again in that functional, on its own lattice. Gaps are between the last filled and the first empty level on four k-points that include Γ, after a search for lower electronic states. Optical permittivities and Born charges are by perturbation theory, on k-points that our DFT code refines. The ions' harmonic response, the stiffness and the Berry phases are by finite differences on the k-point (¼, ¼, ¼), and in HSE06 on those four points.", "definitions": "Permittivities are relative and at fixed strain, stiffnesses are at fixed field, and piezoelectric constants are the proper ones. All are those of one domain, with no part from moving walls, hopping defects or a change of phase. Axis 3 is c, from a cation to the anion that it bonds along c, and the tensors are averaged about it. d33f = e33/C33 and e31f = e31 − e33·C13/C33 are a clamped film's, kt² = e33²/(e33² + ε₀·ε33·C33), and the sound speed is the longitudinal one at open circuit. The effective polar frequency is that at which one vibration with all the Born charges' strength would give the ions' part of the permittivity. The shifts are means along axis 3, for a field or a strain along it, and linearity is tested only there. Coordinations are Hoppe's effective ones.", "known_errors": ["Mean errors of r²SCAN+rVV10 against measurements at room temperature, with marks that were set beforehand: undoped wurtzites' stiffness, 5% on 15 values (mark 10%); undoped wurtzites' piezoelectric constants, 17% on 6 values (mark 20%); undoped wurtzites' static permittivity, 8% on 5 values (mark 15%); AlScN's stiffness, 5% on 14 values (mark 10%) and 8% on 6 changes with doping (mark 50%); AlScN's piezoelectric constants e, 10% on 11 values (mark 20%) and 22% on 2 changes with doping (mark 50%); AlScN's piezoelectric constants d, 13% on 7 values (mark 30%); d33 in wurtzite alloys other than AlScN, 57% on 4 values (mark 30%), which misses; their gain in d33, 37% on 6 changes with doping (mark 50%); AlN alloys' coupling, 36% on 7 values (mark 30%) and 65% on 2 changes with doping (mark 50%), which misses; AlN alloys' sound speed, 6% on 5 values (mark 7%) and 20% on 3 changes with doping (mark 50%); AlN alloys' static permittivity, 19% on 8 values (mark 20%); wurtzites' optical permittivity, 12% on 11 values (mark 10%) and 37% on 5 changes with doping (mark 50%), which misses.", "For AlN and its alloys alone, the sizes were off by these amounts: static permittivity −35 to +15% (9 values); constants e −13 to +24% (14 values); constants d −22 to +28% (9 values); coupling −4 to +94% (7 values); stiffness −16 to +14% (19 values); optical permittivity −6 to −3% (3 values).", "Most alloys' measured values are films' or resonators', and laboratories differ by up to about half, so that error may not all be the method's. Strained films, GaN's piezoelectric constants and hosts other than AlN, GaN and ZnO weren't checked against measurements.", "Against denser k-meshes, in three alloys, the semilocal permittivities, stiffnesses and e33 moved by 0.2% at most, and the shears' e by under 2%.", "In 8 polar cells VASP, along our DFT code's patterns of shifts, differed on average by 12.6% in the ions' part of ε33, 1.2% in e33 and 0.3% in C33.", "In 12 nitride alloys, the standard deviation between two or three quasi-random arrangements was 0 to 8% in e33, 1 to 12% in d33f and 0 to 5% in ε33."], "phases": {"wurtzite": {"static_permittivity_33": {"r²SCAN+rVV10": 9.54, "r²SCAN": 9.58, "PBEsol": 10.12, "LDA": 9.83, "HSE06": 9.46}, "static_permittivity_11": {"r²SCAN+rVV10": 8.3, "r²SCAN": 8.34, "PBEsol": 8.68, "LDA": 8.44, "HSE06": 8.16}, "optical_permittivity_33": {"r²SCAN+rVV10": 4.45, "r²SCAN": 4.43, "PBEsol": 4.84, "LDA": 4.74, "HSE06": 4.37}, "optical_permittivity_11": {"r²SCAN+rVV10": 4.27, "r²SCAN": 4.25, "PBEsol": 4.62, "LDA": 4.53, "HSE06": 4.2}, "e33_C_per_m2": {"r²SCAN+rVV10": 1.42, "r²SCAN": 1.37, "PBEsol": 1.53, "LDA": 1.6, "HSE06": 1.47}, "e31_C_per_m2": {"r²SCAN+rVV10": -0.53, "r²SCAN": -0.5, "PBEsol": -0.59, "LDA": -0.62, "HSE06": -0.55}, "e15_C_per_m2": {"r²SCAN+rVV10": -0.21, "r²SCAN": -0.19, "PBEsol": -0.27, "LDA": -0.29, "HSE06": -0.24}, "d33_pm_per_V": {"r²SCAN+rVV10": 4.6, "r²SCAN": 4.5, "PBEsol": 5.5, "LDA": 5.5, "HSE06": 4.8}, "d31_pm_per_V": {"r²SCAN+rVV10": -1.9, "r²SCAN": -1.8, "PBEsol": -2.3, "LDA": -2.3, "HSE06": -2.0}, "d15_pm_per_V": {"r²SCAN+rVV10": -1.6, "r²SCAN": -1.5, "PBEsol": -2.3, "LDA": -2.4, "HSE06": -1.9}, "d33f_pm_per_V": {"r²SCAN+rVV10": 3.57, "r²SCAN": 3.46, "PBEsol": 4.15, "LDA": 4.13, "HSE06": 3.7}, "e31f_C_per_m2": {"r²SCAN+rVV10": -0.93, "r²SCAN": -0.89, "PBEsol": -1.06, "LDA": -1.11, "HSE06": -0.98}, "thickness_coupling_kt2_percent": {"r²SCAN+rVV10": 5.7, "r²SCAN": 5.3, "PBEsol": 6.6, "LDA": 7.0, "HSE06": 6.1}, "C33_GPa": {"r²SCAN+rVV10": 398, "r²SCAN": 397, "PBEsol": 369, "LDA": 386, "HSE06": 396}, "C11_GPa": {"r²SCAN+rVV10": 420, "r²SCAN": 419, "PBEsol": 392, "LDA": 411, "HSE06": 421}, "C12_GPa": {"r²SCAN+rVV10": 144, "r²SCAN": 141, "PBEsol": 140, "LDA": 148, "HSE06": 145}, "C13_GPa": {"r²SCAN+rVV10": 113, "r²SCAN": 111, "PBEsol": 112, "LDA": 118, "HSE06": 115}, "C44_GPa": {"r²SCAN+rVV10": 127, "r²SCAN": 127, "PBEsol": 116, "LDA": 121, "HSE06": 127}, "sound_speed_along_c_km_per_s": {"r²SCAN+rVV10": 11.29, "r²SCAN": 11.27, "PBEsol": 10.97, "LDA": 11.12, "HSE06": 11.28}, "gap_eV": {"r²SCAN+rVV10": 4.97, "r²SCAN": 4.98, "PBEsol": 4.19, "LDA": 4.49, "HSE06": 5.71}, "lattice_constants_A": {"r²SCAN+rVV10": [3.062, 4.906], "r²SCAN": [3.065, 4.913], "PBEsol": [3.069, 4.915], "LDA": [3.046, 4.877], "HSE06": [3.061, 4.9]}, "what_explains_them_in_r²SCAN+rVV10": {"c_over_a": 1.603, "mean_u": 0.3813, "least_and_most_buckling_of_a_column_A": [0.53, 0.71], "volume_per_cation_site_A3": 19.91, "density_g_per_cm3": 3.305, "by_element": {"Al": {"coordination": 4.0, "bond_A": 1.882, "bader_charge_e": 2.5, "born_charge_11_33_e": [2.53, 2.7], "shift_against_N_pm_per_MV_per_cm": 0.21, "shift_against_N_pm_per_percent_of_strain": 0.96}, "B": {"coordination": 3.9, "bond_A": 1.663, "bader_charge_e": 2.18, "born_charge_11_33_e": [2.34, 2.32], "shift_against_N_pm_per_MV_per_cm": 0.21, "shift_against_N_pm_per_percent_of_strain": -0.24}, "N": {"coordination": 3.8, "bond_A": 1.851, "bader_charge_e": -2.47, "born_charge_11_33_e": [-2.52, -2.67]}}, "largest_shear_stress_that_the_held_shape_leaves_GPa": 0.2, "effective_polar_frequency_11_33_per_cm": [662, 623], "ions'_part_of_the_permittivity_33": {"linear": 5.09, "between fields of ±1 MV/cm": 5.09}, "with_the_ions_clamped": {"e33_C_per_m2": -0.45, "C33_GPa": 495}, "ions'_part_of_e33_C_per_m2": {"linear": 1.87, "between strains of ±0.5%": 1.87}}}}, "changes": {"from": "AlN with B on 8.33% of the cation sites, stress-free", "the wurtzite phase's static permittivity along c": {"r²SCAN+rVV10": -0.07, "r²SCAN": -0.07, "PBEsol": -0.06, "LDA": -0.06, "HSE06": -0.06, "methods_agree_on_the_sign": "yes"}, "the wurtzite phase's e33, in C/m²": {"r²SCAN+rVV10": 0.03, "r²SCAN": 0.04, "PBEsol": 0.02, "LDA": 0.02, "HSE06": 0.03, "methods_agree_on_the_sign": "yes"}, "the wurtzite phase's d33 with its plane clamped, in pm/V": {"r²SCAN+rVV10": 0.06, "r²SCAN": 0.08, "PBEsol": 0.03, "LDA": 0.03, "HSE06": 0.04, "methods_agree_on_the_sign": "too close to tell"}, "the wurtzite phase's thickness coupling kt², in %": {"r²SCAN+rVV10": 0.3, "r²SCAN": 0.3, "PBEsol": 0.1, "LDA": 0.1, "HSE06": 0.2, "methods_agree_on_the_sign": "too close to tell"}, "the wurtzite phase's C33, in GPa": {"r²SCAN+rVV10": 2, "r²SCAN": 3, "PBEsol": 2, "LDA": 1, "HSE06": 2, "methods_agree_on_the_sign": "too close to tell"}}, "r²SCAN+rVV10_structure_of_the_wurtzite_phase": {"cell_A": [[9.185, 0.0, 0.0], [0.0, 10.606, 0.0], [0.0, 0.0, 9.813]], "fractional_positions": {"Al": "0.0027 0.9972 0.0040; 0.1687 0.2504 0.9998; 0.0063 0.1621 0.2502; 0.1683 0.4228 0.2506; 0.0051 0.9987 0.4930; 0.1683 0.2456 0.5007; 0.0004 0.1645 0.7502; 0.1678 0.4178 0.7502; 0.9990 0.5018 0.0003; 0.1714 0.7541 0.0088; 0.0053 0.6720 0.2505; 0.0010 0.5013 0.5007; 0.1726 0.7552 0.4868; 0.0023 0.6697 0.7495; 0.1686 0.9159 0.7413; 0.3333 0.9982 0.0019; 0.4986 0.2435 0.0004; 0.3289 0.1592 0.2548; 0.4953 0.4196 0.2501; 0.4992 0.2439 0.5000; 0.3326 0.1625 0.7436; 0.4985 0.4159 0.7506; 0.3341 0.5064 0.0041; 0.4997 0.7531 0.0047; 0.4888 0.9146 0.2492; 0.3334 0.5022 0.4951; 0.4944 0.7550 0.4953; 0.3324 0.6687 0.7487; 0.4997 0.9188 0.7477; 0.8326 0.2429 0.0010; 0.6645 0.1633 0.2442; 0.8347 0.4150 0.2505; 0.6619 0.0006 0.4985; 0.8325 0.2484 0.4998; 0.6661 0.1618 0.7552; 0.8328 0.4157 0.7507; 0.6658 0.4984 0.0013; 0.8288 0.7538 0.0007; 0.6616 0.6652 0.2515; 0.8354 0.9158 0.2445; 0.6646 0.4997 0.5004; 0.8326 0.7519 0.5007; 0.6646 0.6675 0.7501; 0.8301 0.9195 0.7542", "B": "0.1796 0.9175 0.2573; 0.3349 0.0004 0.4961; 0.3356 0.6728 0.2563; 0.6647 0.9992 0.0043", "N": "0.0224 0.9867 0.1989; 0.1702 0.2531 0.1924; 0.0003 0.1664 0.4405; 0.1676 0.4144 0.4416; 0.9993 0.9980 0.6871; 0.1663 0.2502 0.6916; 0.0021 0.1639 0.9428; 0.1685 0.4191 0.9429; 0.0002 0.5034 0.1916; 0.1846 0.7609 0.2060; 0.0009 0.6697 0.4410; 0.1860 0.9265 0.4272; 0.9996 0.5012 0.6930; 0.1684 0.7501 0.6806; 0.0012 0.6723 0.9441; 0.1689 0.9159 0.9336; 0.3144 0.9909 0.1935; 0.4935 0.2483 0.1923; 0.3332 0.1474 0.4478; 0.4979 0.4127 0.4412; 0.3326 0.9980 0.6669; 0.5014 0.2481 0.6926; 0.3321 0.1626 0.9370; 0.4982 0.4136 0.9438; 0.3314 0.5234 0.1979; 0.4820 0.7424 0.1993; 0.3351 0.6672 0.4203; 0.4821 0.9276 0.4427; 0.3338 0.5022 0.6879; 0.4984 0.7516 0.6880; 0.3341 0.6714 0.9391; 0.5154 0.9254 0.9470; 0.6618 0.9956 0.1727; 0.8362 0.2451 0.1916; 0.6667 0.1652 0.4361; 0.8333 0.4168 0.4423; 0.6658 0.9994 0.6878; 0.8317 0.2477 0.6932; 0.6655 0.1467 0.9500; 0.8322 0.4127 0.9427; 0.6659 0.4978 0.1925; 0.8311 0.7483 0.1912; 0.6639 0.6689 0.4426; 0.8308 0.9179 0.4364; 0.6657 0.4999 0.6922; 0.8326 0.7521 0.6938; 0.6641 0.6664 0.9429; 0.8163 0.9273 0.9506"}}, "run_times": ["one phase's search with PET-MAD, and its r²SCAN+rVV10 relaxations in our DFT code (96 atoms): 179 s on 4 vCPUs (AMD EPYC).", "one phase's search with PET-MAD, and its r²SCAN+rVV10 relaxations in our DFT code (96 atoms): 215 s on 8 vCPUs (AMD EPYC).", "r²SCAN+rVV10 relaxations and responses to fields and strains, for 1 phase, in our DFT code (96 atoms): 698 s on 8 vCPUs (AMD EPYC).", "the phases relaxed again in r²SCAN, in our DFT code, with steps from PET-MAD (96 atoms): 45 s on 4 vCPUs (AMD EPYC).", "r²SCAN relaxations and responses to fields and strains, for 1 phase, in our DFT code (96 atoms): 552 s on 8 vCPUs (AMD EPYC).", "the phases relaxed again in PBEsol, in our DFT code, with steps from PET-MAD (96 atoms): 38 s on 4 vCPUs (AMD EPYC).", "PBEsol relaxations and responses to fields and strains, for 1 phase, in our DFT code (96 atoms): 376 s on 8 vCPUs (AMD EPYC).", "the phases relaxed again in LDA, in our DFT code, with steps from PET-MAD (96 atoms): 30 s on 4 vCPUs (AMD EPYC).", "LDA relaxations and responses to fields and strains, for 1 phase, in our DFT code (96 atoms): 286 s on 8 vCPUs (AMD EPYC).", "HSE06 relaxations and responses to fields and strains, for 1 phase, in our DFT code (96 atoms): 98 s on one H100."]}